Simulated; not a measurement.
{"title": "Selective deposition: binding and first reactions of Ru(EtCp)(dmpd) [(2,4-dimethylpentadienyl)(ethylcyclopentadienyl)ruthenium] on bare Co(0001)", "notation": "A star marks what is bound to the surface. EtCp is ethylcyclopentadienyl and dmpd is 2,4-dimethylpentadienyl.", "series": [{"series": "Selective deposition: Ru(EtCp)(dmpd) [(2,4-dimethylpentadienyl)(ethylcyclopentadienyl)ruthenium] on each surface", "what_changes": "the surface"}, {"series": "Selective deposition: each precursor on bare Co(0001)", "what_changes": "the precursor"}], "method": {"slab": "The slab was cut from the bulk crystal, with 4 atomic layers. The lowest 2 are held at the bulk's places. For this record DFT relaxed all but the 32 held atoms of the slab's 64 (Co₆₄), in a periodic cell of 9.85 by 9.85 Å at 120° (0.84 nm²) that is 27.5 Å high.", "dft": "Plane-wave PAW DFT in our DFT code, with a cutoff of 510 eV (around which the plane waves fade out), a 3×3 mesh of k-points shifted from Γ by 0.5 and 0.5 of a step, Gaussian smearing of 0.2 eV and a dipole correction. Each gas is one molecule in a box, at the same cutoff. Structures were converged on r²SCAN+rVV10's own forces, to 0.03 eV/Å unless a doubt says otherwise, by our optimiser, in which a learned potential only chooses the next point. Each energy is then a single point with a search for lower electronic states, magnetic ones included. That search keeps the slab's magnetic order.", "search_for_poses": "Poses of the whole molecule were proposed by the learned potential PET-MAD-S 1.6.0, the learned potential PET-OMat-S 1.0.0 and another learned potential, from 320 starts and by brief heating. DFT relaxed 7 of the lowest. The bound state is the lowest that stayed whole, of those and of the reactions' own starts, and a lower one may exist.", "search_for_reactions": "The sorts of reaction were chosen by rule, from the molecule's groups and the face's sites. Each was searched with the potential PET-OMat (PET-OMat-S 1.0, learned from PBE with spin), with D3(BJ) added, from many docked starts at a few sites of each kind and from the lowest poses, by climbing from half-made bonds and by driving them. DFT followed the likeliest paths of the likeliest sorts, going by their tops and by how firmly their products are held. A product is its own path's, and a lower one may lie at another site. A saddle has a negative curvature in DFT, and was followed down on both sides. No barrier was searched for between the gas, the bound state and a path's own start. A lower path, or another reaction altogether, may exist.", "warnings": "The optimiser's points go through the program's interface for dynamics, which can warn of a trajectory's energy whenever the search jumps to an unrelated structure. A real change of electronic state at a given structure shows against its single point, and is then listed as a doubt.", "states": "All of these are r²SCAN+rVV10's, unless a key names another method. An atom's number is its place in the cell, and a bonded neighbour is any atom within about 1.3 times the sum of the covalent radii, which at a saddle can be a mere contact. Energies count from the surface before the step, with any arriving gas far away. An imaginary wavenumber is from DFT's curvature along a direction that the optimiser's model gave, so its size is a lower limit. Atoms' moments are Hirshfeld's. Where a molecule has no bound empty level, its LUMO is a state of its box. A d band's centre is taken from 10 eV below the Fermi level to 5 eV above. The dipole is the whole cell's, and is positive where its positive end is on top. Lists of vibrations hold the other atoms still, and so can give a smaller imaginary one. Positions are those of the molecule and the atoms that hold it, with the vacuum along +z."}, "known_errors": ["This method's transition states missed our check against measurements: r²SCAN+rVV10 put 18 of 19, mostly of small molecules on silicon and metals, lower against the gas than experiments do, and was off by 0.38 eV on average (76% of their mean size, or 3.7 decades in a rate at 250 °C), and rev-vdW-DF2 by 0.30 eV (59%). A second check judged r²SCAN+rVV10's mean errors by pass marks that we fixed beforehand. Its measurements are mostly of small molecules, and its desorptions mostly of weakly bound ones, near 200 K. The 55 free-energy barriers to desorption from metals were 22% off, mostly too high, which passes, but is no better than guessing one value for all (rev-vdW-DF2 was 30% off, mostly too low, and misses). Without Au and Ag r²SCAN+rVV10's error is 32%, which would miss. The 31 on bare oxides and graphite were 18% off, which passes (rev-vdW-DF2 was 29% off, and misses). The 20 prefactors of desorption were 1.5 decades off, mostly too high, which only just passes, but is no better than guessing one value for all. The 16 free-energy barriers to a first reaction on metals were 26% off, mostly too low, which misses (rev-vdW-DF2 was 26% off, mostly too low, and misses). The 14 free-energy barriers to a layer's decomposition on metals were 51% off, mostly too high, which misses, and is no better than guessing one value for all (rev-vdW-DF2 was 50% off, and misses). The worst was four times too high, in a perfect layer that left its fragments no free site, and 3 more layers gave no value. The 10 chances that a precursor reacts at a collision were 4.2 decades off, too high in 8, which misses, and is no better than guessing one value for all (rev-vdW-DF2 was 4.0 decades off, too high in 8, and misses). About half of those references are our estimates from the dose that saturates a face, whereas the calculation is for its best site. The 12 chances that H₂ or CH₄ reacts at a collision with a metal were 1.6 decades off, too high in 12, which passes (rev-vdW-DF2 was 1.0 decades off, too high in 10, and passes). The 43 full layers' densities were 27% off, which misses. On metals the outcome was right for 42 of 43 molecules that react on heating, and 18 of 27 that leave whole, which misses. Another 5 of its slowest cases hadn't ended. No rate was checked for a precursor of Mo, Ru or Hf, on a native oxide, or for any precursor on a layer.", "In r²SCAN+rVV10, 39 bound states moved by 0.02 eV on average (1% of the binding), and by 0.2 eV at most. The tops of 34 fastest reactions moved by 0.11 eV (11% of the barrier): four were lower by 0.1 to 0.5 eV, and three were higher, the worst by 0.8 and 1.2 eV. Once a slower reaction's top fell by 0.5 eV, which made it the fastest. Both searches share their potentials and their rules for sites, so they can miss the same path.", "Four cases with cobalt's spin, three of them on its oxide, were repeated in VASP as r²SCAN+rVV10 single points. Of their 14 energies, 12 agree within 0.03 eV (by 1% of their mean size, on average). The other two are 0.4 and 1.1 eV higher in VASP (32% and 24%), which kept another spin in the first, and probably another electronic state in the second. Two repeats on the metal didn't finish.", "Outside the rates, energies are electronic ones, extrapolated to no smearing, with no zero-point, thermal or entropy terms and no spin–orbit coupling. They hold for this slab and coverage, and the slab's size wasn't varied for this case.", "The face is one ideal slab, without steps, defects or impurities other than any that its description names, and it carries one such molecule in each cell.", "These are calculated steps on ideal slabs, and no forecast of whether or where a film grows, even where the methods agree. A rule that we built on such steps called 22 of 50 published cases of selective deposition rightly (44%), where always saying “no selectivity” gets 25."], "doubts": ["Some of these results are doubtful; see the notes after them."], "binding": {"value": {"quantity": "adsorption energy, which is negative where it binds. With its sign turned it's the barrier to desorption, if none lies in the way of adsorption", "eV": {"r²SCAN+rVV10": -1.24, "optB88-vdW": -1.16, "rev-vdW-DF2": -1.0, "RPBE": 0.6}}, "relaxed_poses_above_the_lowest_in_r²SCAN+rVV10_eV": "0.00, 0.76, 0.77, 0.77, 0.77, 0.81, 1.00. These are the relaxations' own energies, before any search for a lower magnetic state.", "held_by": "no bond or hydrogen bond, going by distances", "shortest_distances_Å": {"its H to the face's Co": 2.11}, "its_most_stretched_bond": "Ru–C, by 3%", "states": {"the surface alone": {"bonded_neighbours_Å": {"Co52": "9 Co at 2.39 to 2.46", "Co64": "9 Co at 2.39 to 2.46"}, "bader_charges_e": {"Co52": -0.02, "Co64": -0.02}, "moments_muB": {"cell": 114.57, "Co52": 1.8, "Co64": 1.8}, "work_function_eV": 5.11, "d_band_centres_from_the_fermi_level_eV": {"Co52": -1.72, "Co64": -1.72}, "cell's_moment_by_method_muB": {"r²SCAN+rVV10": 114.6, "rev-vdW-DF2": 106.6, "optB88-vdW": 106.2, "RPBE": 107.5}, "dipole_e_Å": 0.02}, "the free molecule": {"bonded_neighbours_Å": {"Ru65": "10 C at 2.15 to 2.25", "H90": "C82 1.08", "H98": "C88 1.08"}, "bader_charges_e": {"Ru65": 0.73, "H90": 0.01, "H98": 0.01}, "homo_lumo_gap_eV": {"r²SCAN+rVV10": 3.93}}, "the bound molecule": {"bonded_neighbours_Å": {"Co52": "9 Co at 2.41 to 2.50", "Co64": "9 Co at 2.41 to 2.50", "Ru65": "10 C at 2.16 to 2.24", "H90": "C82 1.10", "H98": "C88 1.10"}, "bader_charges_e": {"Co52": 0.02, "Co64": 0.02, "Ru65": 0.75, "H90": 0.0, "H98": 0.0, "sum over the atoms from the gas": 0.0}, "moments_muB": {"cell": 114.6, "Co52": 1.78, "Co64": 1.78, "Ru65": 0.01, "H90": -0.01, "H98": -0.01}, "work_function_eV": 3.37, "dipole_e_Å": 0.83}}, "vibrations": {"method": "r²SCAN+rVV10, harmonic, with imaginary wavenumbers written as negative", "moving_atoms": "C14H20Ru", "zero_point_energy_less_the_reactants_eV": -0.05, "wavenumbers_per_cm": [3237, 3223, 3208, 3202, 3132, 3131, 3129, 3103, 3102, 3099, 3097, 3049, 3046, 3044, 3025, 2992, 2932, 2920, 2916, 2891, 1502, 1494, 1490, 1485, 1480, 1471, 1463, 1462, 1457, 1456, 1423, 1421, 1397, 1396, 1387, 1387, 1381, 1374, 1357, 1335, 1288, 1281, 1247, 1219, 1197, 1088, 1072, 1068, 1059, 1056, 1036, 1034, 1028, 1005, 998, 990, 973, 959, 929, 914, 903, 897, 865, 859, 852, 851, 840, 820, 814, 808, 785, 642, 612, 607, 591, 549, 526, 454, 443, 439, 424, 407, 392, 373, 366, 336, 304, 268, 244, 228, 219, 213, 167, 161, 151, 125, 118, 83, 60, 45, 40, 29, 21, 17, 9]}, "positions_Å": "Co52 2.48 -1.43 12.04; Co64 -0.02 -1.43 12.04; Ru65 1.23 -0.90 16.43; C66 0.35 -0.54 18.46; C67 1.75 -0.27 18.51; C68 2.42 1.01 18.92; C69 1.62 2.26 18.58; C70 2.42 -1.48 18.15; C71 1.45 -2.50 17.89; C72 0.16 -1.90 18.08; H73 -0.44 0.17 18.66; H74 2.60 0.97 20.00; H75 3.40 1.05 18.45; H76 0.66 2.28 19.10; H77 1.42 2.31 17.51; H78 2.17 3.16 18.87; H79 3.50 -1.61 18.10; H80 1.64 -3.52 17.62; H81 -0.79 -2.39 17.93; C82 -0.20 -1.29 14.84; C83 -0.04 0.11 15.00; C84 -1.22 0.97 15.37; C85 1.25 0.74 14.96; C86 2.52 0.08 15.01; C87 3.73 0.90 15.36; C88 2.63 -1.33 14.84; H89 -1.18 -1.69 15.08; H90 0.32 -1.89 14.07; H91 -1.96 0.39 15.92; H92 -1.72 1.33 14.45; H93 -0.92 1.84 15.95; H94 1.27 1.81 15.18; H95 3.47 1.80 15.92; H96 4.25 1.22 14.44; H97 4.44 0.30 15.93; H98 2.10 -1.90 14.07; H99 3.60 -1.77 15.08"}, "reactions": [{"sort": "scission of one of its C–H bonds", "equation": "Ru(EtCp)(dmpd) → C₁₄H₁₉Ru* + H*, by C–H scission", "reacting_bonds": {"where_the_path's_search_began": "at a C bonded to two C, one H and one Ru, over one Co atom", "bonds_to_break": ["C66–H73"], "pairs_that_the_search_drew_together": ["H73–Co59", "C66–Co59"]}, "outcome": "Three saddles were found on the path. The product has a lower form, which a learned potential found and DFT relaxed, and the way to it wasn't calculated. The reaction energy is that form's.", "doubts": ["Some of these results are doubtful; see the notes after them."], "values": [{"quantity": "barrier, from the bound molecule to the highest saddle", "eV": {"r²SCAN+rVV10": 0.57, "optB88-vdW": 0.56, "rev-vdW-DF2": 0.59, "RPBE": 1.41}, "agreement": "The slab's 3 methods with dispersion span 0.03 eV, or 5% of r²SCAN+rVV10's value."}, {"quantity": "energy of the highest saddle, from the reactants apart", "eV": {"r²SCAN+rVV10": -0.68, "optB88-vdW": -0.6, "rev-vdW-DF2": -0.41, "RPBE": 2.01}}, {"quantity": "reaction energy with all the products on the surface, from the reactants apart", "eV": {"r²SCAN+rVV10": -2.2, "optB88-vdW": -1.7, "rev-vdW-DF2": -1.77, "RPBE": 1.26}}], "notes": ["Where two minima follow each other on the path, the saddle between them wasn't located. They can differ in conformation or in bonding."], "states": [{"state": "the path's start", "is": "a minimum", "energy_eV": -1.21, "lengths_Å": {"C66–H73": 1.08, "H73–Co59": 3.25, "C66–Co59": 4.25}, "bonded_neighbours_Å": {"Co59": "9 Co at 2.39 to 2.46", "C66": "H73 1.08, C72 1.43, C67 1.43, Ru65 2.19", "H73": "C66 1.08"}, "bader_charges_e": {"Co59": -0.03, "C66": -0.14, "H73": 0.05, "sum over the atoms from the gas": -0.03}, "moments_muB": {"cell": 114.53, "Co59": 1.79, "C66": -0.01, "H73": -0.01}, "work_function_eV": 3.65, "dipole_e_Å": 0.71}, {"state": "saddle 1", "is": "a saddle", "energy_eV": -0.68, "lengths_Å": {"C66–H73": 1.09, "H73–Co59": 2.57, "C66–Co59": 3.62}, "imaginary_wavenumber_per_cm": 293, "bonded_neighbours_Å": {"Co59": "9 Co at 2.37 to 2.48", "C66": "H73 1.09, C67 1.42, C72 1.44, Ru65 2.25", "H73": "C66 1.09"}, "bader_charges_e": {"Co59": -0.04, "C66": -0.15, "H73": 0.06, "sum over the atoms from the gas": -0.06}, "moments_muB": {"cell": 115.05, "Co59": 1.81, "C66": 0.0, "H73": -0.01}, "work_function_eV": 2.64, "dipole_e_Å": 1.17, "other_bonds_since_the_reactants": "Co49–C88 and Co54–H99 formed"}, {"state": "intermediate 1", "is": "a minimum", "energy_eV": -1.69, "lengths_Å": {"C66–H73": 1.1, "H73–Co59": 1.93, "C66–Co59": 2.63}, "bonded_neighbours_Å": {"Co59": "9 Co at 2.38 to 2.49", "C66": "H73 1.10, C72 1.43, C67 1.43, Ru65 2.28", "H73": "C66 1.10"}, "bader_charges_e": {"Co59": 0.02, "C66": -0.15, "H73": 0.03, "sum over the atoms from the gas": -0.56}, "moments_muB": {"cell": 115.14, "Co59": 1.76, "C66": 0.01, "H73": -0.01}, "work_function_eV": 2.75, "dipole_e_Å": 1.12, "other_bonds_since_the_reactants": "Co49–C86, Co49–C88, Co50–C88, Co54–C88, Co54–H99, Co61–Ru65, Co61–C82, Co61–H90 and 1 more formed, and Ru65–C86 and Ru65–C88 parted"}, {"state": "intermediate 2", "is": "a minimum", "energy_eV": -1.69, "lengths_Å": {"C66–H73": 1.1, "H73–Co59": 1.91, "C66–Co59": 2.61}, "other_bonds_since_the_reactants": "Co49–C86, Co49–C88, Co50–C88, Co54–C88, Co54–H99, Co61–Ru65, Co61–C82, Co61–H90 and 1 more formed, and Ru65–C86 and Ru65–C88 parted"}, {"state": "saddle 2", "is": "a saddle", "energy_eV": -1.4, "lengths_Å": {"C66–H73": 1.1, "H73–Co59": 1.89, "C66–Co59": 2.57}, "imaginary_wavenumber_per_cm": 384, "bonded_neighbours_Å": {"Co59": "9 Co at 2.39 to 2.50", "C66": "H73 1.10, C72 1.43, C67 1.44, Ru65 2.29", "H73": "C66 1.10"}, "bader_charges_e": {"Co59": 0.02, "C66": -0.16, "H73": 0.03, "sum over the atoms from the gas": -0.62}, "moments_muB": {"cell": 114.84, "Co59": 1.74, "C66": 0.01, "H73": -0.01}, "work_function_eV": 2.81, "dipole_e_Å": 1.09, "other_bonds_since_the_reactants": "Co49–C86, Co49–C88, Co50–C88, Co54–C88, Co54–H99, Co61–Ru65, Co61–C82 and Co64–Ru65 formed, and Ru65–C86 and Ru65–C88 parted"}, {"state": "intermediate 3", "is": "a minimum", "energy_eV": -1.96, "lengths_Å": {"C66–H73": 1.1, "H73–Co59": 1.93, "C66–Co59": 2.51}, "other_bonds_since_the_reactants": "Co49–C86, Co49–C88, Co50–C88, Co54–C88, Co57–C82, Co60–Ru65, Co61–Ru65, Co61–C82 and 2 more formed, and Ru65–C82, Ru65–C86 and Ru65–C88 parted"}, {"state": "intermediate 4", "is": "a minimum", "energy_eV": -1.96, "lengths_Å": {"C66–H73": 1.1, "H73–Co59": 1.93, "C66–Co59": 2.51}, "bonded_neighbours_Å": {"Co59": "9 Co at 2.41 to 2.52", "C66": "H73 1.10, C72 1.42, C67 1.44, Ru65 2.30", "H73": "C66 1.10"}, "bader_charges_e": {"Co59": 0.04, "C66": -0.18, "H73": 0.04, "sum over the atoms from the gas": -0.91}, "moments_muB": {"cell": 115.05, "Co59": 1.74, "C66": 0.0, "H73": -0.01}, "work_function_eV": 3.11, "dipole_e_Å": 0.95, "other_bonds_since_the_reactants": "Co49–C86, Co49–C88, Co50–C88, Co54–C88, Co57–C82, Co60–Ru65, Co61–Ru65, Co61–C82 and 2 more formed, and Ru65–C82, Ru65–C86 and Ru65–C88 parted"}, {"state": "saddle 3", "is": "a saddle", "energy_eV": -1.6, "lengths_Å": {"C66–H73": 1.5, "H73–Co59": 1.56, "C66–Co59": 1.95}, "imaginary_wavenumber_per_cm": 911, "bonded_neighbours_Å": {"Co59": "H73 1.56, C66 1.95, 9 Co at 2.45 to 2.52", "C66": "C72 1.44, C67 1.46, Co59 1.95, Ru65 2.25", "H73": "Co59 1.56"}, "bader_charges_e": {"Co59": 0.07, "C66": -0.27, "H73": -0.08, "sum over the atoms from the gas": -1.2}, "moments_muB": {"cell": 114.71, "Co59": 1.22, "C66": -0.03, "H73": -0.02}, "work_function_eV": 3.11, "dipole_e_Å": 0.95, "other_bonds_since_the_reactants": "Co49–C86, Co49–C88, Co50–C88, Co54–C88, Co57–C82, Co60–Ru65, Co61–Ru65, Co61–C82 and 2 more formed, and Ru65–C82, Ru65–C86 and Ru65–C88 parted"}, {"state": "the path's end", "is": "a minimum", "energy_eV": -2.03, "lengths_Å": {"C66–H73": 2.43, "H73–Co59": 1.72, "C66–Co59": 1.95}, "bonded_neighbours_Å": {"Co59": "H73 1.72, C66 1.95, 9 Co at 2.45 to 2.53", "C66": "C72 1.45, C67 1.46, Co59 1.95, Ru65 2.24", "H73": "Co58 1.71, Co59 1.72, Co54 1.72"}, "bader_charges_e": {"Co59": 0.18, "C66": -0.32, "H73": -0.33, "sum over the atoms from the gas": -1.54}, "moments_muB": {"cell": 115.03, "Co59": 1.42, "C66": -0.01, "H73": -0.01}, "work_function_eV": 3.18, "dipole_e_Å": 0.91, "other_bonds_since_the_reactants": "Co49–C88, Co50–C88, Co50–H98, Co54–H73, Co54–C88, Co57–C82, Co58–H73, Co61–Ru65 and 4 more formed, and Ru65–C82 and Ru65–C88 parted"}, {"state": "the settled product", "bonded_neighbours_Å": {"Co59": "C66 1.99, 9 Co at 2.43 to 2.50", "C66": "C72 1.46, C67 1.47, Co59 1.99, Ru65 2.30", "H73": "Co57 1.73, Co58 1.74, Co53 1.77"}, "bader_charges_e": {"Co59": 0.12, "C66": -0.35, "H73": -0.38}, "moments_muB": {"cell": 115.38, "Co59": 1.62, "C66": 0.0, "H73": 0.0}, "work_function_eV": 2.87, "dipole_e_Å": 1.06}], "vibrations_at_its_top": {"method": "r²SCAN+rVV10, harmonic, with imaginary wavenumbers written as negative", "moving_atoms": "C14H20CoRu", "zero_point_energy_less_the_reactants_eV": -0.12, "wavenumbers_per_cm": [3213, 3196, 3187, 3151, 3114, 3104, 3093, 3081, 3076, 3076, 3071, 3054, 3028, 3011, 2994, 2992, 2966, 2959, 2958, 2384, 1526, 1497, 1496, 1486, 1478, 1477, 1476, 1471, 1468, 1458, 1444, 1411, 1400, 1397, 1390, 1385, 1384, 1377, 1365, 1325, 1295, 1276, 1230, 1219, 1200, 1157, 1077, 1066, 1061, 1057, 1044, 1040, 1038, 1017, 1007, 996, 985, 957, 936, 928, 916, 911, 895, 872, 864, 846, 833, 829, 785, 741, 679, 609, 606, 591, 584, 543, 490, 460, 448, 431, 418, 397, 379, 343, 338, 311, 260, 248, 224, 224, 216, 203, 201, 193, 165, 155, 153, 124, 105, 90, 79, 68, 57, 54, 38, 26, 18, -297]}, "positions_Å": {"saddle 1": "Co49 6.13 9.21 12.47; Co54 2.46 2.86 12.00; Co59 3.69 4.97 11.94; Ru65 5.39 8.72 15.44; C66 5.14 6.57 14.85; C67 4.16 6.89 15.83; C68 2.68 6.76 15.65; C69 2.23 5.30 15.73; C70 4.87 7.30 17.00; C71 6.28 7.20 16.75; C72 6.45 6.77 15.41; H73 4.93 6.11 13.89; H74 2.17 7.36 16.41; H75 2.40 7.17 14.68; H76 2.47 4.85 16.69; H77 2.71 4.71 14.94; H78 1.15 5.22 15.57; H79 4.41 7.61 17.93; H80 7.06 7.44 17.45; H81 7.39 6.59 14.89; C82 3.80 10.21 15.17; C83 4.45 10.41 16.42; C84 3.63 10.35 17.68; C85 5.87 10.50 16.57; C86 6.83 10.33 15.54; C87 8.28 10.12 15.90; C88 6.48 10.53 14.15; H89 2.76 9.89 15.22; H90 4.00 10.81 14.29; H91 2.78 9.67 17.56; H92 3.21 11.34 17.88; H93 4.21 10.04 18.55; H94 6.23 10.45 17.59; H95 8.82 11.07 15.84; H96 8.75 9.44 15.20; H97 8.39 9.72 16.91; H98 5.78 11.36 14.03; H99 7.50 10.70 13.66", "the settled product": "Co49 6.13 9.25 12.25; Co50 4.94 11.42 12.02; Co53 8.64 9.23 12.01; Co54 2.46 2.84 12.01; Co57 1.20 9.24 11.97; Co58 4.92 2.86 12.00; Co59 3.71 5.00 12.11; Co61 3.64 9.24 12.27; Ru65 4.64 7.91 14.56; C66 4.20 5.77 13.87; C67 3.30 6.20 14.95; C68 1.81 6.19 15.00; C69 1.26 5.11 15.93; C70 4.07 6.50 16.11; C71 5.45 6.29 15.83; C72 5.53 5.86 14.48; H73 4.96 1.44 13.02; H74 1.42 7.17 15.30; H75 1.41 6.03 13.98; H76 1.68 4.13 15.69; H77 0.17 5.04 15.85; H78 1.51 5.32 16.97; H79 3.66 6.81 17.06; H80 6.28 6.41 16.51; H81 6.47 5.59 14.01; C82 3.26 9.61 14.41; C83 3.95 9.61 15.68; C84 3.15 9.56 16.95; C85 5.37 9.54 15.75; C86 6.31 9.66 14.67; C87 7.71 9.23 15.07; C88 6.24 10.78 13.69; H89 2.19 9.46 14.52; H90 3.48 10.47 13.72; H91 2.24 8.97 16.82; H92 2.84 10.58 17.21; H93 3.72 9.15 17.78; H94 5.77 9.28 16.73; H95 7.67 8.50 15.88; H96 8.30 10.09 15.38; H97 8.24 8.75 14.24; H98 5.36 11.43 13.93; H99 7.14 11.44 13.86"}, "notes_on_the_results": {"doubts": ["In saddle 1 the molecule comes within 2.6 Å of its periodic image, so the values are those of a crowded layer.", "At saddle 1 none of the step's own bonds is clearly forming or breaking: each is either well beyond a bond's length or little changed by the unstable mode, in which H99 moves most. So it's either a very loose saddle or that of another motion on the way, such as a group's turning. Values that rest on it are this path's, and a better path may lie lower."]}}, {"sort": "scission of its Ru–dmpd bond", "equation": "Ru(EtCp)(dmpd) → Ru(EtCp)* + dmpd*", "reacting_bonds": {"where_the_path's_search_began": "with the molecule's Ru brought to a Co atom bonded to nine Co, and its C to a Co atom bonded to nine Co", "bonds_to_break": ["Ru65–C82", "Ru65–C83", "Ru65–C85", "Ru65–C86", "Ru65–C88"], "pairs_that_the_search_drew_together": ["Ru65–Co64", "C82–Co61"]}, "outcome": "Three saddles were found on the path.", "doubts": ["Some of these results are doubtful; see the notes after them."], "values": [{"quantity": "barrier, from the bound molecule to the highest saddle", "eV": {"r²SCAN+rVV10": 0.57, "optB88-vdW": 0.56, "rev-vdW-DF2": 0.58, "RPBE": 1.28}, "agreement": "The slab's 3 methods with dispersion span 0.02 eV, or 4% of r²SCAN+rVV10's value."}, {"quantity": "energy of the highest saddle, from the reactants apart", "eV": {"r²SCAN+rVV10": -0.68, "optB88-vdW": -0.6, "rev-vdW-DF2": -0.42, "RPBE": 1.88}}, {"quantity": "reaction energy with all the products on the surface, from the reactants apart", "eV": {"r²SCAN+rVV10": -2.48, "optB88-vdW": -2.06, "rev-vdW-DF2": -2.0, "RPBE": 1.1}}], "notes": ["Where two minima follow each other on the path, the saddle between them wasn't located. They can differ in conformation or in bonding."], "states": [{"state": "saddle 1", "is": "a saddle", "energy_eV": -0.68, "lengths_Å": {"Ru65–C82": 2.19, "Ru65–C83": 2.17, "Ru65–C85": 2.16, "Ru65–C86": 2.16, "Ru65–C88": 2.48, "Ru65–Co64": 3.8, "C82–Co61": 3.29}, "imaginary_wavenumber_per_cm": 284, "bonded_neighbours_Å": {"Co61": "9 Co at 2.38 to 2.50", "Co64": "9 Co at 2.37 to 2.49", "Ru65": "10 C at 2.16 to 2.48", "C82": "H90 1.08, H89 1.09, C83 1.42, Ru65 2.19", "C83": "C82 1.42, C85 1.43, C84 1.51, Ru65 2.17", "C85": "H94 1.09, C86 1.42, C83 1.43, Ru65 2.16", "C86": "C85 1.42, C88 1.45, C87 1.50, Ru65 2.16", "C88": "H98 1.10, H99 1.14, C86 1.45, Co49 2.19, Ru65 2.48"}, "bader_charges_e": {"Co61": 0.0, "Co64": 0.0, "Ru65": 0.73, "C82": -0.15, "C83": -0.08, "C85": -0.11, "C86": -0.07, "C88": -0.31, "sum over the atoms from the gas": -0.06}, "moments_muB": {"cell": 114.82, "Co61": 1.83, "Co64": 1.79, "Ru65": -0.01, "C82": -0.01, "C83": 0.0, "C85": 0.0, "C86": 0.0, "C88": 0.0}, "work_function_eV": 2.66, "dipole_e_Å": 1.17, "other_bonds_since_the_reactants": "Co49–C88 and Co54–H99 formed"}, {"state": "the path's end", "is": "a minimum", "energy_eV": -2.48, "lengths_Å": {"Ru65–C82": 3.95, "Ru65–C83": 4.79, "Ru65–C85": 4.2, "Ru65–C86": 5.09, "Ru65–C88": 4.29, "Ru65–Co64": 3.4, "C82–Co61": 2.15}, "bonded_neighbours_Å": {"Co61": "C83 2.04, C82 2.15, C85 2.34, 9 Co at 2.43 to 2.60", "Co64": "9 Co at 2.40 to 2.52", "Ru65": "C71 2.27, C72 2.27, C66 2.28, C70 2.30, C67 2.33, Co59 2.38, Co63 2.38, Co58 2.39", "C82": "H89 1.09, H90 1.09, C83 1.43, Co61 2.15, Co62 2.31", "C83": "C82 1.43, C85 1.44, C84 1.51, Co61 2.04", "C85": "H94 1.10, C83 1.44, C86 1.45, Co61 2.34", "C86": "C88 1.44, C85 1.45, C87 1.51, Co49 2.01", "C88": "H99 1.10, H98 1.11, C86 1.44, Co49 2.13, Co50 2.29, Co54 2.29"}, "bader_charges_e": {"Co61": 0.14, "Co64": 0.11, "Ru65": 0.11, "C82": -0.28, "C83": -0.1, "C85": -0.19, "C86": -0.09, "C88": -0.3, "sum over the atoms from the gas": -0.97}, "moments_muB": {"cell": 115.68, "Co61": 1.51, "Co64": 1.87, "Ru65": 0.7, "C82": 0.0, "C83": -0.04, "C85": 0.02, "C86": -0.06, "C88": 0.01}, "work_function_eV": 3.4, "dipole_e_Å": 0.82, "other_bonds_since_the_reactants": "Co49–C86, Co49–C88, Co50–C88, Co54–C88, Co58–Ru65, Co59–Ru65, Co61–C83, Co61–C85 and 2 more formed"}], "notes_on_the_results": {"doubts": ["In saddle 1 the molecule comes within 2.6 Å of its periodic image, so the values are those of a crowded layer."]}}], "other_sorts_that_were_searched": [{"sort": "scission of its Ru–EtCp bond", "equation": "Ru(EtCp)(dmpd) → Ru(dmpd)* + EtCp*", "outcome": "Its path starts from a molecule that has already opened or lost a ligand, so it gives no barrier for the whole molecule."}], "rates": {"about": "Rates are by transition-state theory, from each named method's energies on r²SCAN+rVV10's structures, with a value for each temperature. The spread is the range of the methods' logarithms. rev-vdW-DF2 and optB88-vdW are close kin, so their agreement shows little. Gases are ideal, with their translation, rigid rotation, symmetry number and spin. Calculated vibrations are r²SCAN+rVV10's harmonic ones, of the whole molecule and of the surface's light atoms that it engages. A small imaginary one counts as real, and any under 50 cm⁻¹ is raised to that. Estimated vibrations come from a rule of ours, which turns a gas's rigid motions into soft vibrations and is fitted to calculated ones, so their prefactors are only typical ones. On 919 calculated states, most of them outside that fit, it misses the free energy's thermal part by 12% on average (about 13-fold in a rate at 280 °C), and by far more with bulky ligands, so it's shifted to match a like calculated state where there is one. Every site is taken to cover 0.2 nm², to match the calculated one, to ignore its neighbours and to trap each molecule that strikes it while it's empty. Desorption follows from that by detailed balance. “At once” marks a constant over kT/h, about 10¹³ s⁻¹, where this theory fails and no spread is given. A reaction's rate is how fast an unreacted site is converted for good, if that were its only reaction. A product can fall back until its by-product leaves, or until a further step uses it up, which is assumed to take a second. Only the time that a site spends unreacted is counted, so a rate can exceed that step's. An H atom that splits off an arriving molecule on a metal is assumed not to return. The rate includes the wait for a molecule, so it can't exceed the collisions, and methods that all reach that limit may still differ on the barrier. Tunnelling, other conformers and a weakly bound molecule's free gliding are left out, so the spread isn't the whole error. These are single steps on an ideal face, and not rates of growth.", "celsius": [150, 250, 350, 450], "gas_pressure_Pa": 10, "log10_collisions_with_a_site_per_second": [4.2, 4.1, 4.1, 4.1], "the_whole_molecule": {"vibrations": "calculated", "entropy_of_adsorption_J_per_mol_K_at_250_C_and_1_bar": -185, "desorption": {"log10_prefactor_per_second_at_250_C": 17.6, "arrhenius_activation_energy_eV_at_250_C": {"r²SCAN+rVV10": 1.19, "rev-vdW-DF2": 0.95, "optB88-vdW": 1.11}, "log10_rate_constant_per_second": {"r²SCAN+rVV10": [3.3, 6.1, 7.9, 9.2], "rev-vdW-DF2": [6.3, 8.4, 9.9, 10.9], "optB88-vdW": [4.3, 6.9, 8.6, 9.8], "spread": [3.0, 2.3, 2.0, 1.7]}}, "log10_share_of_sites_taken_if_it_did_not_react": {"r²SCAN+rVV10": [-0.1, -1.9, -3.8, -5.1], "rev-vdW-DF2": [-2.1, -4.3, -5.8, -6.8], "optB88-vdW": [-0.4, -2.8, -4.5, -5.7], "spread": [2.0, 2.4, 2.0, 1.7]}}, "reactions": [{"equation": "Ru(EtCp)(dmpd) → C₁₄H₁₉Ru* + H*, by C–H scission", "note": "By r²SCAN+rVV10 at 450 °C its H could return within a second, so its rate holds only if that H is carried off.", "vibrations": "calculated", "over_its_transition_state_from_the_bound_molecule": {"log10_prefactor_per_second_at_250_C": 12.9, "arrhenius_activation_energy_eV_at_250_C": {"r²SCAN+rVV10": 0.52, "rev-vdW-DF2": 0.54, "optB88-vdW": 0.51}, "log10_rate_constant_per_second": {"r²SCAN+rVV10": [6.7, 7.9, 8.7, 9.3], "rev-vdW-DF2": [6.4, 7.6, 8.5, 9.1], "optB88-vdW": [6.8, 8.0, 8.8, 9.3], "spread": [0.4, 0.4, 0.3, 0.2]}}, "log10_reverse_rate_constant_per_second": {"r²SCAN+rVV10": [-5.9, -1.9, 0.7, 2.6], "rev-vdW-DF2": [-3.9, -0.4, 2.0, 3.8], "optB88-vdW": [-0.7, 2.2, 4.2, 5.6], "spread": [5.2, 4.1, 3.5, 3.0]}, "log10_chance_that_a_colliding_molecule_reacts_before_it_leaves": {"r²SCAN+rVV10": [0.0, 0.0, -0.1, -0.3], "rev-vdW-DF2": [-0.2, -0.9, -1.4, -1.8], "optB88-vdW": [0.0, 0.0, -0.2, -0.6], "spread": [0.2, 0.9, 1.3, 1.5]}, "log10_rate_per_site_per_second_if_it_were_the_only_reaction": {"r²SCAN+rVV10": [4.2, 4.1, 4.0, 3.8], "rev-vdW-DF2": [3.9, 3.3, 2.7, 2.2], "optB88-vdW": [4.2, 4.1, 3.9, 3.5], "spread": [0.3, 0.8, 1.3, 1.6]}}, {"equation": "Ru(EtCp)(dmpd) → Ru(EtCp)* + dmpd*", "note": "By r²SCAN+rVV10 at 450 °C its product mostly falls back, so its rate rests on the assumed further step, and would be higher if that is quicker, as when its parts move apart on the metal or one of them desorbs.", "vibrations": "calculated and estimated", "over_its_transition_state_from_the_bound_molecule": {"log10_prefactor_per_second_at_250_C": 12.4, "log10_rate_constant_per_second": {"r²SCAN+rVV10": [6.2, 7.4, 8.2, 8.8], "rev-vdW-DF2": [6.1, 7.3, 8.1, 8.7], "optB88-vdW": [6.3, 7.5, 8.3, 8.8], "spread": [0.2, 0.2, 0.2, 0.1]}}, "log10_rate_per_site_per_second_if_it_were_the_only_reaction": {"r²SCAN+rVV10": [4.2, 4.1, 3.9, 3.0], "rev-vdW-DF2": [3.8, 2.9, 1.9, -0.2], "optB88-vdW": [4.2, 4.0, 2.6, 0.2], "spread": [0.4, 1.2, 2.0, 3.2]}}]}, "notes_on_the_results": {"doubts": ["The lowest pose, at -2.00 eV in r²SCAN+rVV10, has one of the molecule's own bonds open. It isn't taken as the bound molecule, as a reaction's path opens such a bond on its way. That can be easy, and a molecule that settles in that pose is held more firmly, and may face higher barriers, than is given.", "No result was reached for scission of its Ru–EtCp bond, which might be fast."]}, "run_times": ["placing of the adsorbate's starts, by geometry alone: 11 s on 4 vCPUs (Intel Xeon).", "relaxations with a learned potential, and not DFT, 2 runs (99 atoms): 1 to 53 s each on one shared H100.", "anneals by molecular dynamics, and relaxations with a learned potential, and not DFT, 4 runs (99 atoms): 24 to 65 s each on one shared H100.", "search for poses with the learned potential PET-MAD-S 1.6.0 and D3 (99 atoms): 1,110 s on 16 vCPUs (AMD EPYC).", "search for poses with the learned potential PET-OMat-S 1.0.0 and D3 (99 atoms): 972 s on 16 vCPUs (AMD EPYC).", "r²SCAN+rVV10 relaxation in our DFT code, with the learned potential PET-OMat choosing the steps, 11 runs (64 to 99 atoms): 362 to 1,027 s each on 16 vCPUs (AMD EPYC, Intel Xeon).", "r²SCAN+rVV10 single point in our DFT code, with a search for lower electronic states, 33 runs (64 to 99 atoms): 285 to 2,231 s each on 16 vCPUs (AMD EPYC, Intel Xeon).", "r²SCAN+rVV10 relaxation of a molecule in our DFT code, with the learned potential PET-MAD choosing the steps (35 atoms): 41 s on 16 vCPUs (AMD EPYC).", "r²SCAN+rVV10 single point of a molecule in our DFT code, with a search for lower electronic states (35 atoms): 61 s on 16 vCPUs (AMD EPYC).", "search for the step's paths with the learned potential PET-OMat and D3(BJ), 3 runs (99 atoms): 907 to 3,616 s each on 32 vCPUs (AMD EPYC).", "r²SCAN+rVV10 search for saddles and their ends in our DFT code, with the learned potential PET-OMat choosing the steps, 3 runs (99 atoms): 9,890 to 29,919 s each on 32 vCPUs (AMD EPYC, Intel Xeon).", "r²SCAN+rVV10 search for saddles and their ends in our DFT code, with the learned potential PET-OMat choosing the steps, 6 runs (99 atoms): 5,725 to 24,125 s each on 16 vCPUs (AMD EPYC, Intel Xeon).", "rev-vdW-DF2 single point in our DFT code, with a search for lower electronic states, 3 runs (64 to 99 atoms): 133 to 1,554 s each on 16 vCPUs (AMD EPYC, Intel Xeon).", "optB88-vdW single point in our DFT code, with a search for lower electronic states, 3 runs (64 to 99 atoms): 136 to 386 s each on 16 vCPUs (AMD EPYC).", "RPBE single point in our DFT code, with a search for lower electronic states, 3 runs (64 to 99 atoms): 131 to 617 s each on 16 vCPUs (AMD EPYC, Intel Xeon).", "rev-vdW-DF2 single point of a molecule in our DFT code, with a search for lower electronic states (35 atoms): 25 s on 16 vCPUs (Intel Xeon).", "optB88-vdW single point of a molecule in our DFT code, with a search for lower electronic states (35 atoms): 23 s on 16 vCPUs (AMD EPYC).", "RPBE single point of a molecule in our DFT code, with a search for lower electronic states (35 atoms): 19 s on 16 vCPUs (AMD EPYC).", "rev-vdW-DF2 single points on 7 structures in our DFT code, with a search for lower electronic states, 2 runs (99 atoms): 1,470 to 2,493 s each on 16 vCPUs (AMD EPYC, Intel Xeon).", "optB88-vdW single points on 7 structures in our DFT code, with a search for lower electronic states, 2 runs (99 atoms): 1,967 to 2,964 s each on 16 vCPUs (Intel Xeon).", "RPBE single points on 7 structures in our DFT code, with a search for lower electronic states, 2 runs (99 atoms): 1,417 to 1,519 s each on 16 vCPUs (AMD EPYC).", "rev-vdW-DF2 single points on 6 structures in our DFT code, with a search for lower electronic states (99 atoms): 3,933 s on 16 vCPUs (Intel Xeon).", "optB88-vdW single points on 6 structures in our DFT code, with a search for lower electronic states (99 atoms): 4,036 s on 16 vCPUs (Intel Xeon).", "RPBE single points on 6 structures in our DFT code, with a search for lower electronic states (99 atoms): 3,809 s on 16 vCPUs (Intel Xeon).", "r²SCAN+rVV10 force constants by finite differences in our DFT code, 31 runs (35 to 99 atoms): 1,312 to 9,893 s each on 16 vCPUs (AMD EPYC, Intel Xeon)."]}